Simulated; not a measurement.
{"defect": "a vacancy of O", "passivant": "F", "place": "0.8 Å into the amorphous SiO₂ from interface 1, amorphous HfO₂ under amorphous SiO₂", "stack": "amorphous HfO₂ on amorphous SiO₂", "series": ["the passivants of one O vacancy (at O83, a vacancy of O) in a stack of amorphous HfO₂ on amorphous SiO₂, by the passivant", "F at the O vacancy of amorphous SiO₂ in a stack of amorphous HfO₂ on amorphous SiO₂, by its depth at interface 1, amorphous HfO₂ under amorphous SiO₂"], "model": "The clean cell has 225 atoms and is 11.0 × 11.0 Å in the plane. It repeats 12 Å of amorphous HfO₂ and 12 Å of amorphous SiO₂, with no vacuum. The periodic stack has 12 Å of amorphous HfO₂ and 12 Å of amorphous SiO₂, with two abrupt interfaces and no hydrogen. Both glasses were melted and quenched together, with walls to keep their cations from mixing, on the learned potential NEP89, and then annealed on the learned potential PET-MAD, while a restraint kept the layers from polarising along the normal. This one was chosen from 12 that r²SCAN relaxed, by their energies, gaps, built-in fields and odd coordinations. r²SCAN aged it by keeping whichever of 441 local disturbances lowered it, and relaxed its atoms and its period at a fixed area. It is one model of many possible local structures.", "method": "Plane-wave PAW DFT in our DFT code, with waves that fade out about a cutoff of 510 eV and end at 561, the one k-point (¼, ¼, ¼) and 0.01 eV of Gaussian smearing. The meta-GGA r²SCAN and the screened hybrid HSE06 each relaxed all the atoms, at a fixed lattice. The learned potential PET-MAD, which knows no charge, relaxed 52 starts of the bare defect and 92 with the passivant, and proposed their forms. Rough neutral single points, and then the relaxed states' orbitals, suggested which charges could be stable with the Fermi level between about -0.8 and 6.6 eV on HSE06's scale below. No charge past ±4 was tried, nor past ±2 in a cell that differs from the clean one only by an O atom or an added H. r²SCAN relaxed the likeliest forms, and any that were built by rule, with the charge +2, +1 or 0 when bare and +1 or 0 with the passivant. In each charge that the bare defect or the passivated one held, it also relaxed any new form among the lowest two that another learned potential found from those forms and 32 or more distortions. For the bare and the passivated defect that search had two rounds, whose starts and forms are counted together, repeats included. The second had more and other distortions, and handed up to twice as many forms to r²SCAN. HSE06 relaxed the lowest of them, and further starts. Each charge's lowest state was then solved again with a free spin and a search for lower electronic states. A charge counts only if it stays at the defect, and its periodic images are removed by this study's own solution of Komsa and Pasquarello's model for layered dielectrics. The single points are only of the charges that HSE06 holds. So small a cell can't show a shallow level. A layer's band edges are calculated apart, in the same functional on a k-mesh, and lined up by the potential at its inner atoms. They are the bulk material's, and lack a thin layer's confinement, though a monolayer's are those of the lone sheet. A crystal's have r²SCAN's shift from spin–orbit coupling, which nothing else has, and a glass's lie in the tails of its bands. No energy has vibrations or temperature.", "known_errors": "Against 10 measured activation energies of H₂'s reaction with dangling bonds and of the H's loss, with zero-point terms, HSE06 was 0.35 eV off on average (16% of their size). That missed our marks, but beat predicting no change between like cases. The others' mean misses were: HISS 0.36 eV (17%), r²SCAN 0.39 eV (18%). At the Si and Ge of a channel, its barriers counted from H₂ in the gas were on average 0.33 eV too low (21%), and its energies to free an H atom 0.48 eV too high (18%). Some of the measured barriers count from H₂ dissolved in the oxide, which could move that first error by 0.1 eV (6%) either way. Those are all in Si, SiGe, SiC or SiO₂, and no other material's, passivant's or step's energy was checked. r²SCAN's anharmonic X–H stretches were on average 2.6% from 12 measured ones, some of them on free surfaces. That failed our check, as it did no better between like cases than predicting no change. Against 10 measured levels of dangling bonds at Si and SiC under SiO₂, HSE06 was 0.58 eV off on average (28% of the gap). That failed our check, as it did no better between like cases than predicting no change. On Si its +1/0 levels were on average 0.31 eV too low (28%), and its 0/−1 levels 0.13 eV too high (12%). On SiC those of a C adatom over a second-layer C, which may not be the measured centre, were 2.01 eV too high (62%). Against 46 measured levels of main-group defects in bulk crystals, placed in the middle of such stacks' channels, HSE06 gave a value for 43, and was 0.13 eV off on average (7% of the gap). That missed our marks, but beat predicting no change between like cases. Against 24 measured levels of transition metals placed likewise, HSE06 was 0.18 eV off on average (13% of the gap). That passed our check. Against 9 measured levels in insulators, which are less surely assigned, HSE06 gave a value for 7, and was 0.54 eV off on average (8% of the insulator's calculated gap), mostly too low. That missed our marks, but beat predicting no change between like cases. Against 36 measured valence offsets at insulators, HSE06 was 0.73 eV off on average (36% of their size), mostly too low. That missed our marks, but beat predicting no change between like cases. HSE06's isotropic hyperfine couplings were a median of 22% from 9 measured ones. That missed our marks, but beat predicting no change between like cases. This stack's HSE06 barrier for holes from amorphous HfO₂ into amorphous SiO₂, as a mean over its interfaces, is 0.37 eV (36%) under the median of 2 laboratories' measurements. A 4×4 k-mesh moved r²SCAN's formation energies of seven defects by up to 0.03 eV (about 1%) in a stack on Si that is 12 Å wide, and a Si vacancy's by 0.18 eV (about 5%) in one of 11 Å. The search for forms had one round unless the method says two, and it can miss a lower one, above all in a glass. After one round, a harder search put some charge over 0.1 eV lower in r²SCAN in 18 of 70 random defects, by 0.55 eV on average (19% of those formation energies) and up to 1.3. After two, a third round did so in 8 of 50 others, by 0.47 eV on average (23% of those formation energies) and up to 1.0. A state with fewer than two unpaired electrons had our DFT code's light search for lower electronic states, and its standard one lowered none of 180 such states. In 139 defects, VASP's r²SCAN levels on the same structures differed by 0.02 eV on average (0.8% of the first layer's HSE06 gap). In 73 cases drawn at random, a wider search from another seed found a passivated form over 0.1 eV lower in r²SCAN for 21, by up to 3.44 eV (74% of its binding energy). In 69 cases, VASP's r²SCAN binding energy on the same structures differed by 0.03 eV on average (0.5%).", "notes": ["The lone interstitial: In HSE06's charge −1 it brings the new bond Si140–F226. Charge +1 is lower in part of the gap, with holes in a new bond between two of the stack's anions beside the F.", "Bare: In r²SCAN charge +2 lies 1.98 eV lower, by its relaxation alone, once the defect has moved to a site nearby, which isn't counted here.", "Bare: The defect may have further levels in its own layer's wider gap, since a charge whose orbital lies in the bands of amorphous HfO₂ can't be kept on it here.", "With the passivant: Other charges were tried only in r²SCAN, which gave none that HSE06 took up. This cell can't show a shallow level.", "With the passivant: The defect may have further levels in its own layer's wider gap, since a charge whose orbital lies in the bands of amorphous HfO₂ can't be kept on it here."], "conventions": "Edges, levels and orbitals count from each functional's own valence edge of amorphous HfO₂, where that layer comes nearest to the bare defect, though a lone interstitial inside that layer counts from the edge at its own place. A built-in field makes that edge vary with depth, which moves any energy that changes the charge. A binding energy is what it takes to remove the passivant, and a reaction energy is negative where passivation gives energy off. An energy at an edge or at mid-gap has the Fermi level there in amorphous HfO₂, and each defect in its lowest held charge. Atoms keep their numbers in the clean stack, added ones follow those, and z runs across the layers. Each near atom is at its periodic image nearest the defect, so a bond may cross the cell's edge. An IAO charge is an atom's charge in our DFT code's intrinsic atomic orbitals.", "band_edges_eV": {"HSE06": {"amorphous HfO₂": {"valence": 0.0, "conduction": 5.55}, "amorphous SiO₂": {"valence": -0.83, "conduction": 6.65}}, "HISS": {"amorphous HfO₂": {"valence": 0.0, "conduction": 6.36}, "amorphous SiO₂": {"valence": -0.93, "conduction": 7.61}}, "TASK": {"amorphous HfO₂": {"valence": 0.0, "conduction": 5.32}, "amorphous SiO₂": {"valence": -0.84, "conduction": 7.66}}, "r²SCAN": {"amorphous HfO₂": {"valence": 0.0, "conduction": 4.44}, "amorphous SiO₂": {"valence": -0.74, "conduction": 5.62}}}, "binding_energy_eV": {"against a free F atom": {"with both in charge +1": {"HSE06": 6.23, "HISS": 6.37, "r²SCAN": 6.52}, "at the valence edge": {"HSE06": 3.75, "HISS": 3.39, "r²SCAN": 4.9}, "at mid-gap": {"HSE06": 4.91, "HISS": 5.24, "r²SCAN": 5.05}}, "against interstitial F, as found at one place 4.8 Å into the amorphous SiO₂": {"at the valence edge, with that as the fluoride ion": {"HSE06": 4.37, "r²SCAN": 4.44}, "at mid-gap, with that as the fluoride ion": {"HSE06": 2.75, "r²SCAN": 2.37}, "at the valence edge, with that in its lowest charge, which in HSE06 is +1": {"HSE06": 2.16, "r²SCAN": 3.36}}}, "reaction_energy_at_mid-gap_eV": {"exchanging atoms with F₂ molecules": {"HSE06": -4.13, "HISS": -4.59, "r²SCAN": -4.19}, "from HF, giving off 1/2 H₂": {"HSE06": -1.23, "HISS": -1.55, "r²SCAN": -1.38}}, "effect on the gap of amorphous HfO₂": {"bare, it has a deep level in the gap; with the passivant, it has the charge +1 across the gap, as a fixed charge or an ionised donor": ["HSE06", "HISS", "r²SCAN"]}, "lowest_held_charges_as_the_Fermi_level_rises_through_that_gap": {"bare": {"HSE06": ["+2", "0"], "HISS": ["+2", "0"], "TASK": ["+2", "0"], "r²SCAN": ["+2", "0"]}, "passivated": {"HSE06": ["+1"], "HISS": ["+1"], "r²SCAN": ["+1"]}}, "charge_transition_levels_eV": {"bare": {"+2/+1, which are never the lowest together in HSE06": {"HSE06": 2.48, "HISS": 2.98, "TASK": 1.91, "r²SCAN": 1.62}, "+2/0": {"HSE06": 1.97, "HISS": 2.51, "TASK": 1.26, "r²SCAN": 1.19}, "+1/0, which are never the lowest together in HSE06": {"HSE06": 1.45, "HISS": 2.05, "TASK": 0.6, "r²SCAN": 0.76}}, "passivated": "No deep level was found."}, "agreement_of_the_functionals": {"spread_of_the_binding_energy_at_mid-gap": "0.33 eV, or 7% of HSE06's binding energy", "all_give_the_reaction_with_the_elements_one_sign": true, "all_give_one_effect_on_the_gap": true}, "bare_at_mid-gap_in_HSE06": [{"charge": "0", "net_spin_moment_mu_B": 0, "atoms": [{"atom": "Si131", "bonds_angstrom": {"O71": 1.634, "O76": 1.636, "O61": 1.637, "Si134": 2.284}, "bond_angles_degrees": [103.8, 107.8, 108.9, 110.4, 112.8, 112.9], "iao_charge": 1.33, "iao_charge_in_the_clean_stack": 1.78}, {"atom": "Si134", "bonds_angstrom": {"O95": 1.625, "O58": 1.634, "O196": 1.639, "Si131": 2.284}, "bond_angles_degrees": [97.4, 98.9, 103.9, 106.5, 126.1, 126.5], "iao_charge": 1.39, "iao_charge_in_the_clean_stack": 1.82}, {"atom": "Hf23", "bonds_angstrom": {"O161": 1.968, "O47": 2.009, "O77": 2.035, "O193": 2.107, "O180": 2.2, "O71": 2.349}, "iao_charge": 1.61, "iao_charge_in_the_clean_stack": 1.61}], "distances_across_the_defect_angstrom": {"Si131–Si134": 2.28, "Si131–Hf23": 3.4, "Si134–Hf23": 3.57}, "new_bonds_angstrom": {"Hf23–O71": 2.35, "Si131–Si134": 2.28}, "largest_move_of_a_host_atom_angstrom": {"within 5 Å": 1.14, "beyond": 0.17}, "localised_orbitals": [{"eV": 0.45, "spin": "both", "filling": 1.0, "share_on_the_near_atoms": 0.89, "largest_shares": {"Si131": 0.23, "Si134": 0.21, "O196": 0.11, "O95": 0.1}}], "included_correction_for_periodic_images_eV": 0.0}], "passivated_in_HSE06": [{"charge": "+1", "net_spin_moment_mu_B": 0, "atoms": [{"atom": "F226", "bonds_angstrom": {"Si131": 1.619, "Hf23": 2.46}, "bond_angles_degrees": [129.5], "iao_charge": -0.5}], "new_bonds_angstrom": {"Hf23–F226": 2.46, "O51–Si134": 1.81, "Si131–F226": 1.62}, "largest_move_of_a_host_atom_angstrom": {"within 5 Å": 1.06, "beyond": 0.26}, "included_correction_for_periodic_images_eV": 0.1, "near_atoms_angstrom": {"F226": [0.0, 0.0, 0.0], "Si131": [1.09, -1.11, 0.45], "Hf23": [-0.28, 1.14, -2.16], "O71": [1.7, -1.55, -0.95], "O76": [2.14, -0.32, 1.41], "O61": [0.35, -2.27, 1.27], "O95": [-2.12, -0.9, 1.34], "Si134": [-2.02, 0.66, 1.67], "O161": [-0.1, 2.57, -0.86], "O58": [-2.25, 1.55, 0.37], "O180": [-2.14, 0.09, -1.76], "O196": [-0.73, 1.22, 2.46], "O47": [1.73, 1.02, -2.4], "O193": [-0.4, -0.66, -3.25], "Si153": [-3.14, 1.06, -0.93], "Hf19": [3.08, -0.57, -2.09], "Si155": [0.11, 2.64, 2.79]}}], "higher_forms_with_the_passivant": {"charge +1": {"r²SCAN": [{"eV_higher": 0.27, "net_spin_moment_mu_B": 0, "new_bonds_angstrom": {"Hf23–F226": 2.73, "Si131–F226": 1.72, "Si134–F226": 1.8}}, {"eV_higher": 0.74, "net_spin_moment_mu_B": 0, "new_bonds_angstrom": {"Hf23–F226": 2.35, "O88–Si131": 1.84, "Si134–F226": 1.66}}]}}, "charges_tried_and_not_held_with_the_passivant": {"r²SCAN": {"0": "an electron lay in the stack's own empty states, wholly or in part"}}, "run_times": ["r²SCAN relaxation in our DFT code, 60 runs (224 to 226 atoms): 109 to 1,213 s each on 16 vCPUs (AMD EPYC, Intel Xeon, Intel Xeon 6975P-C).", "search of the defect's forms with the learned potential PET-MAD, 6 runs (224 to 226 atoms): 259 to 446 s each on 16 vCPUs (AMD EPYC, Intel Xeon).", "r²SCAN single point with a search for lower states in our DFT code, 10 runs (224 to 226 atoms): 203 to 1,268 s each on 16 vCPUs (AMD EPYC, AMD EPYC 9755, Intel Xeon, Intel Xeon 6975P-C).", "r²SCAN rough single points on the proposed forms in our DFT code, 9 runs (224 to 226 atoms): 120 to 511 s each on 16 vCPUs (AMD EPYC, Intel Xeon).", "relaxations with a learned potential, and not DFT, 14 runs (224 to 226 atoms): 7 to 20 s each on one shared H100.", "HSE06 relaxation in our DFT code, 7 runs (224 to 226 atoms): 378 to 1,283 s each on 16 vCPUs (AMD EPYC, Intel Xeon 6975P-C, Intel Xeon Platinum 8488C).", "HSE06 single point with a search for lower states in our DFT code, 3 runs (225 to 226 atoms): 48 to 57 s each on one H200.", "HSE06 relaxation in our DFT code, 2 runs (224 atoms): 755 to 1,689 s each on 32 vCPUs (AMD EPYC, Intel Xeon).", "HSE06 single point with a search for lower states in our DFT code, 4 runs (224 to 225 atoms): 770 to 3,305 s each on 32 vCPUs (AMD EPYC, Intel Xeon).", "HISS single point with a search for lower states in our DFT code, 4 runs (224 to 225 atoms): 893 to 1,187 s each on 32 vCPUs (AMD EPYC).", "HISS single point with a search for lower states in our DFT code (225 atoms): 75 s on one H200.", "TASK single point with a search for lower states in our DFT code, 4 runs (224 to 225 atoms): 191 to 434 s each on 16 vCPUs (AMD EPYC, Intel Xeon, Intel Xeon 6975P-C).", "HSE06 relaxation in our DFT code (226 atoms): 88 s on one H200.", "HSE06 single point with a search for lower states in our DFT code (226 atoms): 73 s on one H100."]}